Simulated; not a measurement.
{"formula": "BaCuRu5O11", "space_group": "P6_3mc", "property": "relaxed structure and formation energy", "method": {"name": "r²SCAN", "program": "dft", "known_error": "On oxides and halides in our tests, it missed measured formation enthalpies by 0.07 eV per atom and volumes by 1% on average. Its competing phases and elements may have used any of our builds. Put on one zero, their energies agreed within 0.13 meV per atom in nine of ten, but about one magnetic run in fifty ended in another state."}, "notes": ["A learned potential took the relaxation's first steps, and DFT finished it. No distortion of lower symmetry was looked for, except any that an order of spins or orbitals brings, so the crystal may be unstable against one.", "The hull is built from a list of measured and predicted phases of these elements, in the same method. Most of those were relaxed by a learned potential and then loosely by DFT, which in a few left the potential's cell as it was.", "In our tests the cohesive energies of 22 transition metals missed by 0.4 eV per atom on average, and a compound carries its elements' errors in proportion.", "A label such as Ru1 counts that element's sites, in the structure's order.", "The formation energy is relative to bcc Ba, fcc Cu, hcp Ru and O₂ molecules.", "r²SCAN binds monovalent Cu in oxides too weakly against divalent Cu and the metal, by about 0.1 eV for each Cu atom in our test against measurement. So it makes Cu₂O unstable against CuO and Cu, though the real one is stable.", "The calculation leaves out spin–orbit coupling, which is strong on Ru, and can change or remove the moments, and with them the order and any gap.", "r²SCAN can choose the wrong magnetic order, or give one to a crystal that really has none."], "caution": "Some of these results are doubtful; see the notes after them.", "values": {"formation_energy_eV_per_atom": -1.345, "energy_above_hull_meV_per_atom": 19, "cohesive_energy_eV_per_atom": 5.16, "band_gap_eV": 0.12, "gap_is_direct": false, "least_direct_gap_eV": 0.15, "density_g_per_cm3": 7.1, "volume_Å3_per_atom": 11.47, "magnetic_order": "antiferromagnetic", "kind_of_order_is_decided_in_this_method": false, "net_moment_μB_per_formula_unit": 0.0, "dimensions_of_bonding": 3, "is_polar": true, "nearest_neighbours_Å": {"Cu–O": 1.9, "Ru–O": 2.0, "Ba–O": 2.86}, "neighbours": {"Ba": "12 O (3 at 2.86, 3 at 2.91 and 6 at 2.93 Å) [BaO₁₂ anticuboctahedron]", "Cu": "5 O (3 at 1.90, 1 at 2.31 and 1 at 2.41 Å) [distorted CuO₅ trigonal bipyramid]", "Ru1, Ru2 and Ru3": "6 O at 2.00 to 2.04 Å [RuO₆ octahedron, angles 79 to 97°]", "O1 and O2": "3 Ru at 2.02 to 2.04 Å and 1 Cu at 2.31 to 2.41 Å", "O3": "1 Cu at 1.90 Å, 2 Ru at 2.00 and 2.01 Å and 2 Ba at 2.93 Å", "O4 and O5": "3 Ru at 2.00 to 2.02 Å and 1 Ba at 2.86 to 2.91 Å"}, "shortest_distances_of_other_pairs_Å": {"Ru–Ru": 2.7, "Ba–Cu": 3.38, "Cu–Ru": 3.58, "Ba–Ru": 3.62}, "lowest_mixture_of_other_formulas": [{"formula": "RuO2", "space_group": "P4_2/mnm", "share_of_atoms": 0.667, "formation_energy_eV_per_atom": -1.193, "structure_is_from": "the Materials Project"}, {"formula": "BaRuO3", "space_group": "P6_3/mmc", "share_of_atoms": 0.278, "formation_energy_eV_per_atom": -2.047, "structure_is_from": "the Materials Project"}, {"formula": "Cu", "share_of_atoms": 0.056}], "energy_above_that_mixture_meV_per_atom": 19}, "structure": {"cell": {"a": 5.846, "c": 13.946}, "sites": [["Ba", "2b", "1/3", "2/3", 0], ["Cu", "2b", "1/3", "2/3", 0.485], ["Ru", "2a", 0, 0, 0.0935], ["Ru", "2a", 0, 0, 0.4001], ["Ru", "6c", 0.4929, 0.5071, 0.7446], ["O", "2b", "1/3", "2/3", 0.3193], ["O", "2b", "1/3", "2/3", 0.6575], ["O", "6c", 0.1464, 0.8536, 0.4962], ["O", "6c", 0.1704, 0.8296, 0.1679], ["O", "6c", 0.1706, 0.8294, 0.8278]], "relaxed_in": "r²SCAN", "before_relaxation": {"source": "a calculated one from the Materials Project", "space_group": "P6_3/mmc", "cell": {"a": 5.937, "c": 14.052}, "sites": [["Ba", "2c", "1/3", "2/3", 0.25], ["Cu", "2d", "1/3", "2/3", 0.75], ["Ru", "4e", 0, 0, 0.153], ["Ru", "6g", 0.5, 0, 0], ["O", "4f", "1/3", "2/3", 0.5824], ["O", "6h", 0.8528, 0.7056, 0.25], ["O", "12k", 0.1694, 0.3388, 0.0803]]}}, "notes_on_the_results": {"notes": ["The crystal's relaxation began in space group P6_3/mmc with 36 atoms in the primitive cell, and didn't keep that symmetry.", "Through its 12 O, Ba shares faces with 6 Ru, edges with 3 Cu and 6 Ru, and corners with 6 Ba. Through its 5 O, Cu shares edges with 3 Ba, and corners with 12 Ru. Through their 6 O, Ru1 and Ru2 each share faces with 3 Ba and 1 Ru, and corners with 3 Cu and 6 Ru (Ru–O–Ru 127 to 131°). Through its 6 O, Ru3 shares edges with 2 Ba and 4 Ru, and corners with 2 Cu and 4 Ru (Ru–O–Ru 127 to 131°).", "No other structure of this formula was found to lie lower.", "The magnetic order is undecided, since the lowest states are too close to rank with confidence.", "The band gap is indirect, from M to A. The least direct gap lies at M.", "Without a U, the gap in r²SCAN of a compound with moments on an open d shell can be several times too narrow."]}, "run_times": {"relaxation_and_ground_state": ["The learned potential PET-MAD, first guess at the structure, which DFT may not use (36 atoms): 20 s on 4 vCPUs (AMD EPYC).", "r²SCAN single point, 2 runs (36 atoms): 12 s (108 k-points, light settings) and 20 s (32 k-points, spin-polarised) on 4 vCPUs (AMD EPYC).", "r²SCAN single point, 21 runs (spin-polarised): from 8 s to 3.3 min (both of those: 36 atoms, 108 k-points, light settings) on 16 vCPUs, summing to 15 min.", "r²SCAN relaxation, 7 runs (36 atoms, spin-polarised): from 21 s (147 k-points, 7 steps) to 77 s (147 k-points, 12 steps) on 16 vCPUs (AMD EPYC), summing to 5.5 min.", "r²SCAN single point with band energies, 2 runs (36 atoms, 147 k-points, spin-polarised): 48 s (bands at 56 k-points) and 62 s (bands at 66 k-points) on 16 vCPUs (AMD EPYC).", "Together these used 6.0 vCPU-hours."]}}